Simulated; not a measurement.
{"formula": "HfZn5", "space_group": "P-62m", "property": "Bader charges", "method": {"name": "r²SCAN, with Bader's analysis of the density", "program": "our DFT code", "known_error": "In our tests on over 100 crystals, our DFT code's and VASP's mean charges of an element differed by 0.01 e in the median, and by about 0.3 e at most, in perchlorates, where our DFT code's match a calculation with all the electrons."}, "notes": ["Sites are numbered by element in the order of the structure's list, and are given only where an element's atoms differ by 0.05 e or more.", "A Bader charge is not an oxidation state: in a salt it's usually smaller, and in an alloy it also counts how the atoms share the space.", "Our own script averages the atoms' charges, and gives any maximum of the density on a bond between two like atoms of a non-metal or metalloid to those atoms.", "Electrons between the atoms, as in an electride, count as an atom's unless the density has a maximum there.", "The values leave out spin–orbit coupling."], "caution": "The crystal's structure or ground state is in some doubt; see the notes after the results.", "values": {"mean_charges_e": {"Hf": 1.45, "Zn": -0.29}, "charges_of_unlike_sites_e": {"Zn1": -0.33, "Zn2": -0.26}, "mean_basin_volumes_Å3": {"Hf": 17.0, "Zn": 14.8}}, "structure": {"cell": {"a": 5.078, "c": 4.076}, "sites": [["Hf", "1a", 0, 0, 0], ["Zn", "2c", "1/3", "2/3", 0], ["Zn", "3g", 0.4706, 0, 0.5]], "relaxed_in": "r²SCAN", "starting_structure": "a calculated one from the Alexandria database"}, "ground_state": {"method": "r²SCAN", "program": "our DFT code", "energy_above_hull_meV_per_atom": 87, "magnetic_order": "none"}, "notes_on_the_results": {"notes": ["The remaining notes are on the crystal's structure and ground state.", "Another structure of this formula, one from Alexandria in space group Cmmm, lies 36 meV per atom below the crystal."]}, "run_times": {"this_property": ["Our DFT code, r²SCAN single point with Bader charges (6 atoms, 1,200 k-points): 20 s on 4 vCPUs (Intel Xeon)."]}}